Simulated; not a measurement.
{"formula": "Nb2NiAu", "space_group": "P4/mmm", "property": "Bader charges", "method": {"name": "r²SCAN, with Bader's analysis of the density", "program": "our DFT code", "known_error": "In our tests on over 100 crystals, our DFT code's and VASP's mean charges of an element differed by 0.01 e in the median, and by about 0.3 e at most, in perchlorates, where our DFT code's match a calculation with all the electrons."}, "notes": ["A Bader charge is not an oxidation state: in a salt it's usually smaller, and in an alloy it also counts how the atoms share the space.", "Our own script averages the atoms' charges, and gives any maximum of the density on a bond between two like atoms of a non-metal or metalloid to those atoms.", "Electrons between the atoms, as in an electride, count as an atom's unless the density has a maximum there.", "The values leave out spin–orbit coupling."], "caution": "The crystal's structure or ground state is in some doubt; see the notes after the results.", "values": {"mean_charges_e": {"Nb": 0.87, "Ni": -0.42, "Au": -1.32}, "mean_basin_volumes_Å3": {"Nb": 14.4, "Ni": 13.6, "Au": 20.5}}, "structure": {"cell": {"a": 3.904, "c": 4.121}, "sites": [["Nb", "2e", 0, 0.5, 0.5], ["Ni", "1a", 0, 0, 0], ["Au", "1c", 0.5, 0.5, 0]], "relaxed_in": "r²SCAN", "starting_structure": "a calculated one from the Alexandria database"}, "ground_state": {"method": "r²SCAN", "program": "our DFT code", "energy_above_hull_meV_per_atom": 89, "magnetic_order": "antiferromagnetic", "kind_of_order_is_decided_in_this_method": false}, "notes_on_the_results": {"notes": ["The remaining notes are on the crystal's structure and ground state.", "The magnetic order is undecided, since the lowest states are too close to rank with confidence. Only some starts reach its moments, and DFT often gives such a metal moments that the real one lacks, so this one's may not be real."]}, "run_times": {"this_property": ["Our DFT code, r²SCAN single point with Bader charges (8 atoms, 12×12×12 k-mesh, spin-polarised): 53 s on 16 vCPUs (AMD EPYC)."]}}